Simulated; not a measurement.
{"formula": "Ce2Br5Cl", "space_group": "Pm", "property": "electric field gradients and quadrupole couplings", "method": {"name": "r²SCAN+U (U = 1 eV on Ce)", "program": "dft", "known_error": "In our tests on 74 crystals, none a known magnet or with a U, 83 quadrupole couplings lay typically 10% from the measured ones, but small ones can be far off, and in four salts with nearly degenerate d orbitals Fe's Mössbauer splittings were mostly 1.6 to 3 times too large."}, "notes": ["The gradients are for atoms at rest. Vzz is the tensor's principal value of largest size. A coupling is the size of eQVzz/h, for the isotope's tabulated quadrupole moment Q (Stone, IAEA, INDC(NDS)-0833, 2021). A site's number counts its element's sites in the structure's order.", "Spin–orbit coupling is left out, which can move the gradients at and beside Ce. In our tests it moved some heavy elements' by next to nothing, and Bi's in Bi₂Se₃ by over half.", "The gradients are those of the magnetic state, whose order, uneven filling of the orbitals or slight distortion can give a site a gradient or an asymmetry that the structure's symmetry forbids. Where it makes a site's atoms differ, the largest is given. An NQR line leaves out the hyperfine field of that order, which would split it.", "The remaining notes are on the crystal's structure and ground state.", "In our tests on UO₂, CeO₂ and CeF₃, the gap in r²SCAN+U was about 1 to 3 eV too narrow (against the measured gaps in Chen and Kaltsoyannis, J. Phys. Chem. C 126, 11426, 2022; Lukens et al., Chemical Science, 2023; and Itoh et al., Journal of Luminescence, 2009).", "r²SCAN+U can choose the wrong magnetic order, or give one to a crystal that really has none."], "caution": "The crystal's structure or ground state is in some doubt; see the notes after the results.", "structure": {"cell": {"a": 7.901, "b": 4.404, "c": 7.986, "beta": 118.58}, "sites": [["Ce", "1a", 0, 0, 0], ["Ce", "1b", 0.3296, 0.5, 0.6681], ["Br", "1a", 0.0481, 0, 0.4318], ["Br", "1a", 0.3682, 0, 0.9494], ["Br", "1a", 0.5856, 0, 0.6341], ["Br", "1b", 0.2788, 0.5, 0.2518], ["Br", "1b", 0.7525, 0.5, 0.037], ["Cl", "1b", 0.9864, 0.5, 0.7518]], "relaxed_in": "r²SCAN+U (U = 1 eV on Ce)", "starting_structure": "a calculated one from the Open Quantum Materials Database"}, "values": {"sites": {"Ce1": {"Vzz_1e21_V_per_m2": null}, "Ce2": {"Vzz_1e21_V_per_m2": null}, "Br1": {"Vzz_1e21_V_per_m2": -8.9, "asymmetry": 0.46, "isotope": "79Br", "quadrupole_coupling_size_MHz": 66.4, "highest_NQR_line_MHz": 34.4}, "Br2": {"Vzz_1e21_V_per_m2": -8.77, "asymmetry": 0.62, "isotope": "79Br", "quadrupole_coupling_size_MHz": 65.4, "highest_NQR_line_MHz": 34.8}, "Br3": {"Vzz_1e21_V_per_m2": -9.52, "asymmetry": 0.62, "isotope": "79Br", "quadrupole_coupling_size_MHz": 71.0, "highest_NQR_line_MHz": 37.7}, "Br4": {"Vzz_1e21_V_per_m2": -9.94, "asymmetry": 0.54, "isotope": "79Br", "quadrupole_coupling_size_MHz": 74.2, "highest_NQR_line_MHz": 38.8}, "Br5": {"Vzz_1e21_V_per_m2": -9.25, "asymmetry": 0.41, "isotope": "79Br", "quadrupole_coupling_size_MHz": 69.1, "highest_NQR_line_MHz": 35.5}, "Cl": {"Vzz_1e21_V_per_m2": -5.32, "asymmetry": 0.29, "Vzz_axis": "at 74° to its shortest bond (to Ce)", "isotope": "35Cl", "quadrupole_coupling_size_MHz": 10.5, "highest_NQR_line_MHz": 5.33}}}, "ground_state": {"method": "r²SCAN+U", "program": "dft", "energy_above_hull_meV_per_atom": 4, "magnetic_order": "ferromagnetic", "kind_of_order_is_decided_in_this_method": false}, "notes_on_the_results": {"notes": ["In 10²¹ V/m², Vzz comes out as −5.19 (asymmetry 0.60) at Ce1 and −3.97 (asymmetry 0.40) at Ce2. That isn't given as a value, since the f shell may be partly filled, and this calculation can't be relied on for which of its orbitals are filled.", "By Löwdin's projections, Cl's p orbital along the axis of Vzz holds 1.88 electrons, and the two across it 1.78 each on average. These counts move charge from anions to cations, so they compare only between sites with like neighbours, and to about 0.03 electron. In our tests an imbalance of under 0.2 electron followed the gradient poorly.", "The remaining notes are on the crystal's structure and ground state.", "The magnetic order is undecided, since the lowest states are too close to rank with confidence.", "The gap depends on the order: in r²SCAN+U and on the same k-points, another state, with opposed spins and no net moment, has a gap that is 0.08 eV wider.", "The electrons with a U may settle in several states, and this is the lowest that a search found in this cell."]}, "run_times": {"this_property": ["r²SCAN+U single point with electric field gradients (8 atoms, 200 k-points, spin-polarised): 2.1 min on 16 vCPUs (Intel Xeon).", "r²SCAN+U single point (8 atoms, 200 k-points, spin-polarised): 2.3 min on 16 vCPUs (Intel Xeon).", "Together these used 71 vCPU-minutes."]}}